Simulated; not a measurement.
{"formula": "Ni2RhB", "space_group": "Cmcm", "property": "orbital make-up of the electronic states", "method": {"name": "r²SCAN, with Löwdin's projections of the states", "program": "our DFT code", "known_error": "In our tests on 61 crystals, our DFT code and VASP agreed within 0.05 eV on a centre and 1 point on a share nine times in ten, but another choice of orbitals often changes a share by 10 to 60% of itself, and typically moves a centre by 0.1 eV, or by 0.3 for an early metal's d and 0.7 for a metal's p."}, "notes": ["Our DFT code projects the states on free atoms' orbitals, made orthogonal by Löwdin's method, and our own script averages over energy, so counts and shares are approximate.", "A shell's centre is the mean energy of the middle 80% of its filled states, over all its element's atoms, and its marks are the means around their 10% and 90% points. Its count includes its share of the bonds, so a formally empty shell has one too.", "Energies are from the Fermi level, and states are counted down to −12 eV, or −17 for B 2p. A shell may have gaps between its marks, so its centre is a mean and needn't be a level. Weight in a distant band can pull a mark far out, and the centre too.", "Densities of states are of both spins, and are converged to about 5%, except beside narrow peaks and in dips. Those at the Fermi level are averaged over about 0.1 eV, so beside a steep edge they take in its tail.", "The rest of the states lies in shells that aren't named, such as most elements' outer s, or in no orbital, as between the atoms. Most metals' empty p shells aren't projected on, so their neighbours' counts and shares take in part of that weight."], "caution": "The crystal's structure or ground state is in some doubt; see the notes after the results.", "values": {"filled_shells": {"Ni 3d": {"electrons_per_atom": 8.8, "centre_eV": -2.08, "lower_mark_eV": -4.4, "upper_mark_eV": -0.5}, "Rh 4d": {"electrons_per_atom": 8.3, "centre_eV": -3.02, "lower_mark_eV": -5.8, "upper_mark_eV": -0.5}, "B 2p": {"electrons_per_atom": 2.6, "centre_eV": -4.91, "lower_mark_eV": -7.0, "upper_mark_eV": -2.2}}, "states_at_the_fermi_level_per_eV_per_atom": 0.84, "mean_states_per_eV_per_atom_in_ranges_from_the_fermi_level": {"−1.5 to 0 eV": 1.56, "−0.3 to 0 eV": 1.17, "0 to 0.3 eV": 0.67, "0 to 1.5 eV": 0.46}, "shares_at_the_fermi_level_percent": {"Ni 3d": 59, "Rh 4d": 33, "B 2p": 4, "the rest": 5}, "states_at_the_fermi_level_per_eV_per_atom_of_its_element": {"Ni 3d": 0.98, "Rh 4d": 1.11, "B 2p": 0.12}}, "structure": {"cell": {"a": 2.847, "b": 8.268, "c": 6.832}, "sites": [["Ni", "8f", 0, 0.1424, 0.0666], ["Rh", "4c", 0, 0.4258, 0.25], ["B", "4c", 0, 0.7297, 0.25]], "relaxed_in": "r²SCAN", "starting_structure": "a calculated one, made by putting other elements into a structure from the Materials Project or the Crystallography Open Database and relaxing it with the learned potential PET-OMat"}, "ground_state": {"method": "r²SCAN", "program": "our DFT code", "energy_above_hull_meV_per_atom": 16, "magnetic_order": "ferromagnetic", "kind_of_order_is_decided_in_this_method": false}, "notes_on_the_results": {"notes": ["Within 1.5 eV of the Fermi level the density of states, per eV and atom and averaged over about 0.1 eV, is highest (1.88) at −0.95 eV. Within 1.5 eV of the Fermi level it is lowest (0.32) at the upper end of that range.", "The remaining notes are on the crystal's structure and ground state.", "The magnetic order is undecided, since the lowest states are too close to rank with confidence. DFT often gives a metal weak moments that the real one lacks, so this one's may not be real."]}, "run_times": {"this_property": ["Our DFT code, r²SCAN single point with density of states (8 atoms, 845 k-points, 5,760-point k-mesh for the density of states, spin-polarised): 65 s on 16 vCPUs (AMD EPYC)."]}}